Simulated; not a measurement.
{"reaction": "AlEt3(OMe2) → AlEt3 + Me2O", "what": "Loss of OMe2 from (dimethyl ether)triethylaluminium as a neutral molecule, in the gas", "ligands": {"Et": "ethyl", "OMe2": "dimethyl ether"}, "about": "Each species is calculated as one uncharged molecule in vacuum, in its lowest form found, whatever its form in a real solid, liquid or vapour. Molecules are chosen to fill series, and some have never been made.", "series": ["Loss of L from AlEt3L as a neutral molecule, in the gas", "Loss of OMe2 from Al(OMe2)Z3 as a neutral molecule, in the gas"], "method": {"program": "The DFT code, in Gaussian basis sets, with all electrons and scalar relativity (X2C).", "structures": "Shapes, conformers and spins were searched with the learned potential OrbMol-v2. The lowest few of each spin were then relaxed in PBE0-D3(BJ), which also gave the harmonic vibrations. That used x2c-TZVPPall on C and H, and the energies' basis on other atoms.", "energies": "Single points on those structures, each with a search for lower electronic states, in x2c-TZVPPall (quadruple zeta from K on) with added diffuse functions, and with no counterpoise correction. Open shells are unrestricted, and so is a singlet where that lowers it. Each species has the spin that is lowest in ωB97M-V, which is the main method. ωB97M(2) is a double hybrid.", "CCSD(T)": "On restricted Hartree–Fock orbitals, in x2c-TZVPPall, plus MP2's change on going to x2c-QZVPPall with added diffuse functions. Hf to Hg instead have cc-pwCVTZ-PP and cc-pwCVQZ-PP, with core potentials. The valence is correlated, with any shells just under it, and the rest is frozen. It isn't extrapolated to a complete basis.", "thermal_terms": "An ideal gas at 1 bar, of rigid rotors with PBE0-D3(BJ)'s unscaled harmonic vibrations. The entropy of modes under about 100 cm⁻¹ is damped by Grimme's formula. Only one conformer counts, so entropies and free energies of floppy molecules are rough. All the methods share these terms, and the spin–orbit shift.", "charges_and_bond_orders": "Intrinsic charges and spin populations come from the DFT code's own form of intrinsic atomic orbitals, and bond orders are Wiberg–Mayer indices in similar orbitals.", "spin_orbit_coupling": "Only degenerate radicals' first-order lowering is counted, from their PBE0 orbitals, or for a free atom from the DFT code's built-in PBE atom."}, "check_against_measurements": "On 25 measured binding enthalpies of neutral ligands (mostly CO on transition metals, and amines and ethers on group 13), ωB97M-V is off by a mean of 13 kJ/mol (12%), and misses the marks that were set beforehand. Its changes between like molecules are 52% off, and 23 of the 27 clear ones have the right sign. The other methods' mean errors are PBE0-D3(BJ) 14% (a miss), r²SCAN-D4 17% (a miss), ωB97M(2) 27% (a miss), CCSD(T) 9.9% on 18. CCSD(T)'s leaves out 2 cases with a free Cu atom or opposed spins, withheld by a rule made after this check showed that such values can be far off.", "check_of_the_search": "Of 139 random reactions that were searched again, with 2.5 times the effort and other random starts, 0 of 263 species and 2 of 32 saddles came out over 4 kJ/mol lower. The largest fall in a barrier was 41 kJ/mol (13%). The reaction enthalpies moved by a mean of 0.1 kJ/mol (0.04%). That leaves out 1 whose repeat hadn't ended.", "products_less_reactants": {"enthalpy_at_298_K_kJ_per_mol": {"ωB97M-V": 85.7, "PBE0-D3(BJ)": 79.6, "r²SCAN-D4": 83.3, "ωB97M(2)": 83.8, "CCSD(T)": 87.7}, "agreement": "The 5 values agree on its sign. They span 8 kJ/mol, or 9% of ωB97M-V's.", "its_parts_kJ_per_mol": {"ωB97M-V electronic energy": 93.2, "spin–orbit shift": 0.0, "PBE0-D3(BJ) zero-point energy": -7.9, "heating to 298 K": 0.4}, "PBE0-D3(BJ)_entropy_at_298_K_J_per_mol_K": 157, "ωB97M-V_Gibbs_energy_at_1_bar_kJ_per_mol": {"298 K": 39, "500 K": 6, "700 K": -25}, "D3(BJ)_dispersion's_part_of_PBE0's_value_kJ_per_mol": 21.1}, "the_broken_bond_in_PBE0-D3(BJ)": {"ligand": "OMe2", "distances_Å": {"Al–O": 2.013}, "bond_order": 0.34, "relaxed_force_constant_N_per_m": 84, "ligand's_intrinsic_charge_e": 0.21, "ligand's_Bader_charge_e": 0.0, "electronic_energy_to_part_the_unrelaxed_fragments_kJ_per_mol": 112, "their_relaxation_afterwards_kJ_per_mol": {"the rest": -22, "the ligand": -3}}, "ceilings_on_the_rate": {"method": "A rough ceiling, as no path was searched: the equilibrium constant, times the rate at which the two products would rejoin if every collision of hard spheres 5 Å across did so, and at most kT/h. A barrier to rejoining, a change of spin or the need to line up makes the real rate lower, perhaps by powers of ten. It's the forward rate alone, in the high-pressure limit, so a small molecule at a reactor's pressure can be far slower, and a surface far faster. The rates aren't checked against measurements, and an error of 10 kJ/mol changes one 8-fold at 300 °C. The methods share their entropies, whose error can be tenfold too, and isn't in the spread.", "200 °C": {"log10_of_the_rate_per_s": {"ωB97M-V": 8.7, "PBE0-D3(BJ)": 9.3, "r²SCAN-D4": 8.9, "ωB97M(2)": 8.9, "CCSD(T)": 8.4}, "spread_across_methods_in_powers_of_ten": 0.9, "in_ωB97M-V": {"set_by": "the products' parting", "ΔH_kJ_per_mol": 83, "log10_of_the_prefactor_of_exp(−ΔH/RT)_per_s": 17.9}}, "300 °C": {"log10_of_the_rate_per_s": {"ωB97M-V": 10.3, "PBE0-D3(BJ)": 10.8, "r²SCAN-D4": 10.5, "ωB97M(2)": 10.4, "CCSD(T)": 10.1}, "spread_across_methods_in_powers_of_ten": 0.7, "in_ωB97M-V": {"set_by": "the products' parting", "ΔH_kJ_per_mol": 82, "log10_of_the_prefactor_of_exp(−ΔH/RT)_per_s": 17.7}}, "400 °C": {"log10_of_the_rate_per_s": {"ωB97M-V": 11.4, "PBE0-D3(BJ)": 11.9, "r²SCAN-D4": 11.6, "ωB97M(2)": 11.5, "CCSD(T)": 11.2}, "spread_across_methods_in_powers_of_ten": 0.6, "in_ωB97M-V": {"set_by": "the products' parting", "ΔH_kJ_per_mol": 80, "log10_of_the_prefactor_of_exp(−ΔH/RT)_per_s": 17.6}}}, "species": [{"species": "AlEt3(OMe2)", "name": "(dimethyl ether)triethylaluminium", "formula": "C8H21AlO", "spin": "singlet", "starts_relaxed": {"by the learned potential": 48, "by DFT, until clearly higher": 2}, "in_PBE0-D3(BJ)": {"bonds_to_the_centre": [{"ligand": "Et", "count": 3, "distances_Å": {"Al–C": 1.985}, "bond_order": 0.77, "relaxed_force_constant_N_per_m": 204, "ligand's_intrinsic_charge_e": -0.42}, {"ligand": "OMe2", "count": 1, "distances_Å": {"Al–O": 2.013}, "bond_order": 0.34, "relaxed_force_constant_N_per_m": 84, "ligand's_intrinsic_charge_e": 0.21}], "angles_degrees": {"C–Al–C": [116, 117, 118], "C–Al–O": [100, 101]}, "centre's_charge_e": {"intrinsic": 1.04, "Bader": 2.35}, "dipole_moment_D": 4.54, "highest_filled_level_eV": -6.24, "orbital_gap_eV": 5.8, "zero_point_energy_kJ_per_mol": 724.1, "entropy_at_298_K_J_per_mol_K": 544, "strongest_harmonic_infrared_bands_[cm⁻¹,km/mol]": [[664, 108], [944, 123], [3016, 156], [3068, 129], [3088, 142]], "atoms_Å": "Al 0.000 0.000 0.000; C -1.430 2.118 1.530; C -0.413 0.985 1.673; H -1.126 2.836 0.763; H -2.416 1.744 1.232; H -1.581 2.684 2.455; H 0.531 1.396 2.053; H -0.742 0.290 2.456; C 0.883 -2.604 -1.103; C 0.909 -1.754 0.168; H 1.433 -3.545 -1.005; H -0.140 -2.863 -1.394; H 1.317 -2.066 -1.950; H 0.516 -2.334 1.014; H 1.952 -1.551 0.445; C 1.996 1.485 -1.499; C 0.517 1.090 -1.576; H 2.208 2.072 -0.600; H 2.324 2.085 -2.353; H 2.643 0.605 -1.458; H 0.346 0.535 -2.508; H -0.092 1.999 -1.656; C -2.572 -1.392 0.390; O -1.838 -0.614 -0.545; C -2.666 0.117 -1.439; H -3.169 -0.743 1.036; H -1.849 -1.944 0.986; H -3.221 -2.089 -0.145; H -3.297 0.816 -0.885; H -2.010 0.663 -2.111; H -3.289 -0.579 -2.005"}}, {"species": "AlEt3", "name": "triethylaluminium", "formula": "C6H15Al", "spin": "singlet", "starts_relaxed": {"by the learned potential": 32, "by DFT, until clearly higher": 3}, "in_PBE0-D3(BJ)": {"bonds_to_the_centre": [{"ligand": "Et", "count": 3, "distances_Å": {"Al–C": 1.967}, "bond_order": 0.82, "relaxed_force_constant_N_per_m": 216, "ligand's_intrinsic_charge_e": -0.37}], "angles_degrees": {"C–Al–C": [120]}, "centre's_charge_e": {"intrinsic": 1.12, "Bader": 2.27}, "dipole_moment_D": 0.02, "highest_filled_level_eV": -6.91, "orbital_gap_eV": 6.44, "zero_point_energy_kJ_per_mol": 506.6, "entropy_at_298_K_J_per_mol_K": 437, "strongest_harmonic_infrared_bands_[cm⁻¹,km/mol]": [[652, 193], [3007, 70], [3030, 155], [3090, 109], [3102, 104]], "atoms_Å": "Al 0.000 0.000 0.000; C 2.726 -1.173 0.277; C 1.542 -1.016 -0.677; H 3.141 -0.205 0.565; H 2.434 -1.675 1.203; H 3.542 -1.755 -0.160; H 1.177 -2.004 -0.990; H 1.870 -0.548 -1.614; C -1.163 1.589 2.236; C 0.007 0.689 1.842; H -1.109 1.916 3.279; H -2.123 1.083 2.108; H -1.203 2.491 1.620; H 0.057 -0.178 2.516; H 0.959 1.208 2.010; C -1.438 -0.164 -2.606; C -1.563 0.302 -1.155; H -1.220 -1.233 -2.669; H -2.350 0.013 -3.183; H -0.625 0.350 -3.125; H -2.421 -0.189 -0.676; H -1.816 1.369 -1.119"}}, {"species": "Me2O", "name": "dimethyl ether", "formula": "C2H6O", "smiles": "COC", "spin": "singlet"}], "run_times": ["search over shapes, conformers and spins, with the learned potential OrbMol-v2, 3 runs (9 to 31 atoms): 13 to 329 s each on 4 vCPUs (AMD EPYC).", "PBE0-D3(BJ) relaxations and vibrations, in the DFT code (31 atoms): 180 s on 16 vCPUs (AMD EPYC).", "single points in four functionals, with PBE0's charges and bond orders, in the DFT code (31 atoms): 96 s on 16 vCPUs (AMD EPYC).", "PBE0-D3(BJ) relaxations and vibrations, in the DFT code (22 atoms): 84 s on 8 vCPUs (AMD EPYC).", "single points in four functionals, with PBE0's charges and bond orders, in the DFT code (22 atoms): 69 s on 8 vCPUs (AMD EPYC).", "PBE0-D3(BJ) relaxations and vibrations, in the DFT code (9 atoms): 11 s on 4 vCPUs (AMD EPYC).", "single points in four functionals, with PBE0's charges and bond orders, in the DFT code (9 atoms): 22 s on 4 vCPUs (AMD EPYC).", "CCSD(T) in a triple-zeta basis, and MP2 in a quadruple-zeta one, in the DFT code (31 atoms): 33 s on one H200.", "CCSD(T) in a triple-zeta basis, and MP2 in a quadruple-zeta one, in the DFT code (22 atoms): 281 s on 16 vCPUs (AMD EPYC).", "CCSD(T) in a triple-zeta basis, and MP2 in a quadruple-zeta one, in the DFT code (9 atoms): 9 s on 8 vCPUs (AMD EPYC).", "PBE0-D3(BJ) single points of the two unrelaxed fragments, in the DFT code (22 atoms): 11 s on 8 vCPUs (AMD EPYC)."]}